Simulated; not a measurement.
{"material": "RuGa on AlGaSb₂(110)", "family": "metallic compounds on III–V and II–VI semiconductors", "design": {"semiconductor": "AlGaSb2", "face": "(110)", "contact": "RuGa"}, "name": "RuGa on AlGaSb₂(110)", "semiconductor": "AlGaSb2", "semiconductor_face": "(110)", "contact": "RuGa", "contact_structure": "relaxed from COD 1523920", "contact_space_group": "Pm-3m", "spin": "none, so any magnetic order is left out", "terminating_element": null, "segregated_element": null, "method": "Periodic cells of alternating semiconductor and contact, each with two interfaces and its own orientation of the contact, which takes the strain. The learned potential PET-MAD chose each cell's endings and arrangement. Our DFT code then relaxed all but the semiconductor's middle in r²SCAN (PAW, 480 eV). A barrier joins r²SCAN's Fermi level to the bulk's HSE06 band edges through the electrostatic potential in that middle, with spin–orbit coupling in the valence edge. It and the interface energy are means of the cell's two interfaces. The interface energy is against the bulk semiconductor and the strained contact, whose strain energy is the learned potential's, at the chemical potentials given, which are in the middle of any range that is left free, and against the pure element for any added atoms. That with no reservoir has each cell at the potentials that favour it least, of those that the two crystals allow with the difference between the two mixed elements held as given. A relaxation has settled once its forces are under 0.12 eV/Å and the next step promises under 0.03 eV, or once they are under 0.35 eV/Å and two steps have gained under 0.03 eV.", "check_against_measurements": {"summary": "This method failed its comparison with measurements on such contacts. Against 47 published barriers of cleanly laid contacts on III–V crystals, nearly all pure metals and two on an antimony-covered face, it was 0.30 eV off (root mean square), and 0.19 eV too low on average. The difference between two contacts on one crystal was 0.22 eV off, which is worse than the 0.17 eV of predicting none, though the difference between two semiconductors under one metal did beat that. These compounds, the ordered alloys and interface energies are unchecked. So these values are this method's, and aren't known to be a real contact's.", "properties": {}}, "notes": ["every interface is clean and at 0 K; the search lets the outer 3 to 4 Å of each crystal mix, which for a reactive metal can take up most or all of the contact, as that may be only 11 Å thick", "the search is short and can miss the lowest arrangement, and the barriers have no image lowering or band bending", "the k-mesh is shifted to leave out the zone's centre, so states at a band's very edge aren't sampled; a negative barrier means that the Fermi level lies in the band, and its size is rough", "VASP supplied the band edges' small steps from the k-mesh to the true extrema, and the spin–orbit shift", "the two mixed elements' chemical potentials differ as the energies of formation of AlSb and GaSb do, or as nearly as the contact allows", "AlGaSb₂ is an ordered crystal, which stands for the alloy with equal parts", "a parent compound's calculated gap is 0.2 to 0.4 eV too narrow, so this crystal's is probably narrower than the real alloy's"], "electron_barrier_eV": 0.58, "hole_barrier_eV": 0.27, "hse06_band_gap_eV": 0.85, "interface_energy_J_per_m2": 0.6, "interface_energy_with_no_reservoir_J_per_m2": 0.68, "values_are": "means over the cells", "cells_without_a_result": 0, "barrier_standard_error_eV": 0.07, "barrier_standard_error_is": "from the 0.14 eV by which such a contact's cells usually scatter", "chemical_potentials_against_the_elements_eV": {"Al": -0.3, "Ga": -0.23, "Sb": -0.23, "Ru": -0.42}, "cells": [{"contact_face": "(100)", "contact_strains_percent": [2.6, -3.1], "area_angstrom2": 53.6, "formula": "Al13Ga36Ru24Sb25", "electron_barrier_eV": 0.72, "hole_barrier_eV": 0.13, "interface_energy_J_per_m2": 0.53, "k_mesh": [4, 4, 1], "largest_force_eV_per_angstrom": 0.052, "relaxation_settled": true, "thickest_mixed_layer_angstrom": 0.0, "contact_atoms": 48, "contact_atoms_over_3.6_angstrom_from_the_semiconductors": 24, "structure_from_the_learned_potential": {"lattice_angstrom": [[0.0, 6.152, 0.0], [-8.716, 0.0, 0.0], [-3.54, 2.944, 38.893]], "species": ["Ga", "Ga", "Ga", "Ga", "Ga", "Ga", "Ru", "Ru", "Ru", "Ru", "Ru", "Ru", "Al", "Al", "Ga", "Ga", "Ga", "Sb", "Ga", "Ga", "Sb", "Sb", "Sb", "Al", "Sb", "Al", "Ga", "Ga", "Sb", "Sb", "Sb", "Al", "Sb", "Al", "Ga", "Sb", "Ga", "Sb", "Sb", "Al", "Sb", "Al", "Ga", "Sb", "Ga", "Sb", "Sb", "Al", "Sb", "Al", "Ga", "Sb", "Ga", "Sb", "Sb", "Al", "Sb", "Al", "Ga", "Sb", "Sb", "Ga", "Sb", "Sb", "Ga", "Ga", "Al", "Ga", "Ru", "Ru", "Ru", "Ru", "Ru", "Ru", "Ga", "Ga", "Ga", "Ga", "Ga", "Ga", "Ru", "Ru", "Ru", "Ru", "Ru", "Ru", "Ga", "Ga", "Ga", "Ga", "Ga", "Ga", "Ru", "Ru", "Ru", "Ru", "Ru", "Ru"], "cartesian_positions_angstrom": [[-1.223, 2.424, -17.502], [-7.014, 2.419, -17.5], [-1.194, 5.484, -17.495], [-7.03, 5.489, -17.491], [-4.095, 2.434, -17.475], [-4.11, 5.482, -17.451], [-8.491, 0.896, -16.003], [-5.565, 0.902, -15.982], [-8.474, 3.907, -15.952], [-2.646, 0.872, -15.956], [-5.589, 3.954, -15.923], [-2.626, 3.974, -15.905], [-7.06, 5.533, -14.639], [-4.13, 5.497, -14.54], [-1.126, 5.48, -14.461], [-1.177, 2.39, -14.464], [-7.076, 2.397, -14.465], [-4.102, 2.447, -14.318], [-0.061, 5.984, -12.081], [-4.278, 6.149, -12.098], [-6.616, 1.458, -11.945], [-2.034, 1.634, -11.909], [-4.37, 4.636, -9.862], [-6.55, 3.074, -9.825], [0.012, 4.624, -9.789], [-2.172, 3.141, -9.755], [-4.363, 6.131, -7.653], [-8.704, 6.18, -7.627], [-6.518, 1.549, -7.629], [-2.189, 1.534, -7.624], [-4.358, 4.62, -5.448], [-6.537, 3.076, -5.448], [0.0, 4.62, -5.448], [-2.179, 3.076, -5.448], [-4.358, 0.0, -3.269], [-6.537, 1.532, -3.269], [0.0, 0.0, -3.269], [-2.179, 1.532, -3.269], [-4.358, 4.62, -1.09], [-6.537, 3.076, -1.09], [0.0, 4.62, -1.09], [-2.179, 3.076, -1.09], [-4.358, 0.0, 1.09], [-6.537, 1.532, 1.09], [0.0, 0.0, 1.09], [-2.179, 1.532, 1.09], [-4.358, 4.62, 3.269], [-6.537, 3.076, 3.269], [0.0, 4.62, 3.269], [-2.179, 3.076, 3.269], [-4.358, 0.0, 5.448], [-6.537, 1.532, 5.448], [0.0, 0.0, 5.448], [-2.179, 1.532, 5.448], [-0.034, 4.534, 7.557], [-6.511, 3.144, 7.558], [-4.348, 4.659, 7.67], [-2.233, 3.018, 7.683], [-8.615, 0.053, 9.562], [-6.603, 1.722, 9.764], [-2.147, 1.455, 9.863], [-4.459, 6.119, 9.935], [-7.714, 5.337, 12.134], [-4.7, 2.314, 12.279], [-4.649, 5.376, 12.344], [-7.669, 2.26, 12.415], [-1.798, 2.246, 12.486], [-1.911, 5.389, 12.652], [-6.2, 3.863, 13.802], [-6.195, 0.715, 13.827], [-0.366, 3.805, 13.832], [-0.352, 0.728, 13.887], [-3.292, 3.812, 13.934], [-3.308, 0.776, 13.981], [-7.633, 2.29, 15.404], [-4.756, 5.354, 15.425], [-1.824, 2.288, 15.438], [-4.772, 2.297, 15.442], [-7.653, 5.352, 15.431], [-1.818, 5.357, 15.466], [-0.381, 0.751, 16.916], [-6.199, 0.746, 16.901], [-3.295, 0.749, 16.936], [-0.381, 3.816, 16.906], [-6.201, 3.826, 16.896], [-3.294, 3.823, 16.924], [-1.835, 2.285, 18.42], [-7.648, 2.284, 18.415], [-4.752, 2.286, 18.417], [-1.829, 5.361, 18.418], [-7.652, 5.362, 18.418], [-4.754, 5.361, 18.417], [-0.382, 0.752, 19.929], [-6.203, 0.753, 19.923], [-3.292, 0.747, 19.916], [-0.381, 3.82, 19.916], [-6.206, 3.82, 19.915], [-3.293, 3.823, 19.905]]}, "structure_relaxed_in_r2scan": {"lattice_angstrom": [[0.0, 6.152, 0.0], [-8.716, 0.0, 0.0], [-3.601, 2.959, 38.902]], "species": ["Ga", "Ga", "Ga", "Ga", "Ga", "Ga", "Ru", "Ru", "Ru", "Ru", "Ru", "Ru", "Al", "Al", "Ga", "Ga", "Ga", "Sb", "Ga", "Ga", "Sb", "Sb", "Sb", "Al", "Sb", "Al", "Ga", "Ga", "Sb", "Sb", "Sb", "Al", "Sb", "Al", "Ga", "Sb", "Ga", "Sb", "Sb", "Al", "Sb", "Al", "Ga", "Sb", "Ga", "Sb", "Sb", "Al", "Sb", "Al", "Ga", "Sb", "Ga", "Sb", "Sb", "Al", "Sb", "Al", "Ga", "Sb", "Sb", "Ga", "Sb", "Sb", "Ga", "Ga", "Al", "Ga", "Ru", "Ru", "Ru", "Ru", "Ru", "Ru", "Ga", "Ga", "Ga", "Ga", "Ga", "Ga", "Ru", "Ru", "Ru", "Ru", "Ru", "Ru", "Ga", "Ga", "Ga", "Ga", "Ga", "Ga", "Ru", "Ru", "Ru", "Ru", "Ru", "Ru"], "cartesian_positions_angstrom": [[-1.184, 2.42, -17.509], [-6.953, 2.399, -17.49], [-1.145, 5.461, -17.498], [-6.978, 5.481, -17.469], [-4.039, 2.426, -17.476], [-4.063, 5.466, -17.439], [-8.457, 0.885, -16.03], [-5.504, 0.895, -15.96], [-8.416, 3.878, -15.962], [-2.575, 0.841, -15.984], [-5.547, 3.942, -15.928], [-2.566, 3.982, -15.946], [-7.026, 5.511, -14.698], [-4.046, 5.472, -14.542], [-1.066, 5.435, -14.447], [-1.141, 2.395, -14.496], [-7.036, 2.373, -14.458], [-4.016, 2.45, -14.387], [-0.191, 5.948, -12.094], [-4.343, 6.096, -12.094], [-6.706, 1.453, -11.961], [-2.139, 1.728, -11.957], [-4.42, 4.648, -9.836], [-6.599, 3.07, -9.817], [-0.033, 4.64, -9.783], [-2.22, 3.16, -9.729], [-4.395, 6.143, -7.632], [-8.727, 6.18, -7.618], [-6.55, 1.547, -7.625], [-2.214, 1.523, -7.622], [-4.358, 4.62, -5.448], [-6.537, 3.076, -5.448], [0.0, 4.62, -5.448], [-2.179, 3.076, -5.448], [-4.358, 0.0, -3.269], [-6.537, 1.532, -3.269], [0.0, 0.0, -3.269], [-2.179, 1.532, -3.269], [-4.358, 4.62, -1.09], [-6.537, 3.076, -1.09], [0.0, 4.62, -1.09], [-2.179, 3.076, -1.09], [-4.358, 0.0, 1.09], [-6.537, 1.532, 1.09], [0.0, 0.0, 1.09], [-2.179, 1.532, 1.09], [-4.358, 4.62, 3.269], [-6.537, 3.076, 3.269], [0.0, 4.62, 3.269], [-2.179, 3.076, 3.269], [-4.358, 0.0, 5.448], [-6.537, 1.532, 5.448], [0.0, 0.0, 5.448], [-2.179, 1.532, 5.448], [-0.009, 4.554, 7.565], [-6.493, 3.148, 7.554], [-4.325, 4.66, 7.666], [-2.197, 3.018, 7.676], [-8.57, 0.028, 9.605], [-6.587, 1.759, 9.796], [-2.128, 1.462, 9.88], [-4.434, 6.086, 9.938], [-7.722, 5.332, 12.135], [-4.721, 2.332, 12.342], [-4.662, 5.372, 12.335], [-7.669, 2.269, 12.399], [-1.816, 2.242, 12.501], [-1.924, 5.382, 12.669], [-6.215, 3.902, 13.788], [-6.217, 0.708, 13.816], [-0.383, 3.795, 13.795], [-0.358, 0.724, 13.87], [-3.29, 3.828, 13.968], [-3.325, 0.771, 13.994], [-7.625, 2.297, 15.368], [-4.786, 5.354, 15.412], [-1.826, 2.284, 15.404], [-4.809, 2.307, 15.431], [-7.659, 5.353, 15.418], [-1.815, 5.368, 15.46], [-0.389, 0.766, 16.921], [-6.209, 0.746, 16.922], [-3.314, 0.752, 16.945], [-0.39, 3.807, 16.91], [-6.219, 3.832, 16.922], [-3.297, 3.826, 16.938], [-1.846, 2.288, 18.424], [-7.659, 2.286, 18.419], [-4.761, 2.292, 18.418], [-1.831, 5.363, 18.416], [-7.67, 5.367, 18.424], [-4.766, 5.361, 18.423], [-0.4, 0.759, 19.931], [-6.212, 0.761, 19.904], [-3.294, 0.743, 19.911], [-0.388, 3.816, 19.927], [-6.223, 3.817, 19.91], [-3.303, 3.829, 19.905]]}}, {"contact_face": "(210)", "contact_strains_percent": [2.6, -2.5], "area_angstrom2": 80.4, "formula": "Al22Ga57Ru38Sb39", "electron_barrier_eV": 0.54, "hole_barrier_eV": 0.31, "interface_energy_J_per_m2": 0.61, "rough_electron_barriers_at_the_semiconductors_upper_and_lower_faces_from_the_field_in_its_middle_eV": [0.62, 0.46], "k_mesh": [4, 2, 1], "largest_force_eV_per_angstrom": 0.104, "relaxation_settled": true, "thickest_mixed_layer_angstrom": 0.8, "contact_atoms": 77, "contact_atoms_over_3.6_angstrom_from_the_semiconductors": 47, "structure_from_the_learned_potential": {"lattice_angstrom": [[0.0, 6.152, 0.0], [-13.075, 0.0, 0.0], [-2.271, -2.989, 41.397]], "species": ["Ga", "Ga", "Ga", "Ga", "Ru", "Ru", "Ru", "Ru", "Ga", "Ga", "Ga", "Ga", "Ru", "Ru", "Ru", "Ru", "Ga", "Ga", "Ga", "Ga", "Al", "Al", "Ru", "Al", "Al", "Sb", "Sb", "Sb", "Sb", "Sb", "Sb", "Ga", "Ga", "Ga", "Al", "Sb", "Al", "Sb", "Al", "Sb", "Sb", "Sb", "Ga", "Sb", "Ga", "Ga", "Sb", "Al", "Sb", "Al", "Sb", "Al", "Ga", "Sb", "Ga", "Sb", "Ga", "Sb", "Sb", "Al", "Sb", "Al", "Sb", "Al", "Ga", "Sb", "Ga", "Sb", "Ga", "Sb", "Sb", "Al", "Sb", "Al", "Sb", "Al", "Ga", "Sb", "Ga", "Sb", "Ga", "Sb", "Al", "Sb", "Sb", "Al", "Sb", "Al", "Ga", "Ga", "Ga", "Sb", "Sb", "Sb", "Sb", "Sb", "Sb", "Al", "Al", "Ru", "Ga", "Al", "Ga", "Ga", "Ru", "Ru", "Ru", "Ru", "Ga", "Ga", "Ga", "Ga", "Ru", "Ru", "Ru", "Ru", "Ga", "Ga", "Ga", "Ga", "Ru", "Ru", "Ru", "Ru", "Ga", "Ga", "Ga", "Ga", "Ru", "Ru", "Ru", "Ru", "Ga", "Ga", "Ga", "Ga", "Ru", "Ru", "Ru", "Ru", "Ga", "Ga", "Ga", "Ga", "Ru", "Ru", "Ru", "Ru", "Ga", "Ga", "Ga", "Ga", "Ru", "Ru", "Ru", "Ru"], "cartesian_positions_angstrom": [[-2.011, 5.197, -18.547], [-2.003, 2.055, -18.53], [-8.575, 5.174, -18.512], [-8.567, 2.137, -18.511], [-3.909, 3.598, -17.902], [-10.443, 0.597, -17.808], [-4.004, 0.527, -17.718], [-10.546, 3.664, -17.663], [-12.5, 1.992, -17.318], [-5.933, 5.066, -17.342], [-5.944, 2.225, -17.31], [-12.464, 5.276, -17.289], [-1.292, 0.503, -16.346], [-1.176, 3.635, -16.333], [-7.865, 3.695, -16.324], [-7.563, 0.554, -16.237], [-3.203, 5.032, -15.953], [-3.232, 2.174, -15.919], [-9.881, 5.352, -15.839], [-9.593, 2.009, -15.779], [-5.135, 0.512, -15.345], [-11.744, 3.471, -15.318], [-11.702, 1.012, -14.99], [-6.938, 2.283, -14.529], [-0.889, 2.056, -14.429], [-0.492, 5.236, -14.247], [-7.449, 5.09, -14.15], [-4.563, 4.55, -13.629], [-10.928, 1.267, -12.41], [-2.113, 1.753, -11.985], [-6.574, 1.73, -11.896], [-8.61, 6.162, -11.856], [-4.324, 0.276, -11.824], [-0.114, 0.016, -11.691], [-10.885, 2.94, -10.131], [-8.765, 4.565, -9.784], [-2.218, 3.162, -9.744], [-13.029, 4.496, -9.711], [-6.499, 3.224, -9.723], [-4.335, 4.775, -9.704], [-10.889, 1.595, -7.741], [-6.559, 1.55, -7.636], [-8.767, 6.16, -7.626], [-2.154, 1.537, -7.625], [-13.018, 6.16, -7.615], [-4.357, 0.074, -7.532], [-8.716, 4.62, -5.448], [-10.896, 3.076, -5.448], [-4.358, 4.62, -5.448], [-6.537, 3.076, -5.448], [0.0, 4.62, -5.448], [-2.179, 3.076, -5.448], [-8.716, 0.0, -3.269], [-10.896, 1.532, -3.269], [-4.358, 0.0, -3.269], [-6.537, 1.532, -3.269], [0.0, 0.0, -3.269], [-2.179, 1.532, -3.269], [-8.716, 4.62, -1.09], [-10.896, 3.076, -1.09], [-4.358, 4.62, -1.09], [-6.537, 3.076, -1.09], [0.0, 4.62, -1.09], [-2.179, 3.076, -1.09], [-8.716, 0.0, 1.09], [-10.896, 1.532, 1.09], [-4.358, 0.0, 1.09], [-6.537, 1.532, 1.09], [0.0, 0.0, 1.09], [-2.179, 1.532, 1.09], [-8.716, 4.62, 3.269], [-10.896, 3.076, 3.269], [-4.358, 4.62, 3.269], [-6.537, 3.076, 3.269], [0.0, 4.62, 3.269], [-2.179, 3.076, 3.269], [-8.716, 0.0, 5.448], [-10.896, 1.532, 5.448], [-4.358, 0.0, 5.448], [-6.537, 1.532, 5.448], [0.0, 0.0, 5.448], [-2.179, 1.532, 5.448], [-6.552, 3.184, 7.552], [-8.729, 4.705, 7.586], [-4.281, 4.528, 7.59], [-10.867, 3.125, 7.579], [-0.049, 4.487, 7.557], [-2.173, 2.866, 7.866], [-12.975, 0.025, 9.54], [-4.439, 6.11, 9.674], [-8.734, 0.174, 9.719], [-6.497, 1.669, 9.706], [-10.915, 1.7, 9.801], [-2.16, 1.298, 10.272], [-8.409, 4.336, 11.398], [-5.682, 5.175, 11.953], [-12.48, 5.162, 12.037], [-12.198, 2.144, 12.198], [-5.739, 2.172, 12.247], [-1.208, 0.804, 12.778], [-3.02, 5.32, 13.53], [-3.144, 2.144, 13.542], [-9.578, 5.275, 13.548], [-9.723, 2.217, 13.653], [-5.021, 3.719, 14.002], [-5.181, 0.602, 14.022], [-11.585, 0.572, 14.034], [-11.674, 3.723, 14.049], [-0.487, 2.178, 14.801], [-6.993, 2.216, 14.828], [-0.512, 5.315, 14.837], [-7.005, 5.231, 14.893], [-8.926, 0.658, 15.457], [-2.418, 3.724, 15.459], [-8.965, 3.719, 15.498], [-2.451, 0.664, 15.514], [-4.379, 2.187, 16.147], [-4.373, 5.258, 16.16], [-10.912, 5.277, 16.162], [-10.931, 2.169, 16.175], [-6.302, 0.656, 16.843], [-12.861, 0.656, 16.823], [-6.301, 3.712, 16.825], [-12.864, 3.727, 16.784], [-8.267, 2.184, 17.508], [-1.732, 2.194, 17.502], [-8.267, 5.27, 17.509], [-1.735, 5.262, 17.506], [-3.688, 0.651, 18.167], [-10.228, 0.654, 18.165], [-3.686, 3.726, 18.163], [-10.238, 3.731, 18.164], [-5.643, 2.185, 18.848], [-12.187, 2.2, 18.834], [-5.646, 5.264, 18.839], [-12.19, 5.26, 18.828], [-1.057, 0.654, 19.512], [-7.608, 0.652, 19.512], [-1.061, 3.726, 19.502], [-7.604, 3.726, 19.5], [-3.021, 2.171, 20.165], [-9.572, 2.209, 20.166], [-3.019, 5.276, 20.168], [-9.572, 5.25, 20.161], [-11.528, 0.653, 20.851], [-4.978, 0.645, 20.842], [-11.532, 3.732, 20.865], [-4.981, 3.727, 20.847], [-0.376, 2.172, 21.553], [-6.934, 2.208, 21.512], [-0.384, 5.287, 21.538], [-6.937, 5.237, 21.506], [-8.924, 0.656, 22.142], [-2.353, 0.642, 22.21], [-8.912, 3.741, 22.202], [-2.349, 3.716, 22.14]]}, "structure_relaxed_in_r2scan": {"lattice_angstrom": [[0.0, 6.152, 0.0], [-13.075, 0.0, 0.0], [-2.38, -2.928, 41.463]], "species": ["Ga", "Ga", "Ga", "Ga", "Ru", "Ru", "Ru", "Ru", "Ga", "Ga", "Ga", "Ga", "Ru", "Ru", "Ru", "Ru", "Ga", "Ga", "Ga", "Ga", "Al", "Al", "Ru", "Al", "Al", "Sb", "Sb", "Sb", "Sb", "Sb", "Sb", "Ga", "Ga", "Ga", "Al", "Sb", "Al", "Sb", "Al", "Sb", "Sb", "Sb", "Ga", "Sb", "Ga", "Ga", "Sb", "Al", "Sb", "Al", "Sb", "Al", "Ga", "Sb", "Ga", "Sb", "Ga", "Sb", "Sb", "Al", "Sb", "Al", "Sb", "Al", "Ga", "Sb", "Ga", "Sb", "Ga", "Sb", "Sb", "Al", "Sb", "Al", "Sb", "Al", "Ga", "Sb", "Ga", "Sb", "Ga", "Sb", "Al", "Sb", "Sb", "Al", "Sb", "Al", "Ga", "Ga", "Ga", "Sb", "Sb", "Sb", "Sb", "Sb", "Sb", "Al", "Al", "Ru", "Ga", "Al", "Ga", "Ga", "Ru", "Ru", "Ru", "Ru", "Ga", "Ga", "Ga", "Ga", "Ru", "Ru", "Ru", "Ru", "Ga", "Ga", "Ga", "Ga", "Ru", "Ru", "Ru", "Ru", "Ga", "Ga", "Ga", "Ga", "Ru", "Ru", "Ru", "Ru", "Ga", "Ga", "Ga", "Ga", "Ru", "Ru", "Ru", "Ru", "Ga", "Ga", "Ga", "Ga", "Ru", "Ru", "Ru", "Ru", "Ga", "Ga", "Ga", "Ga", "Ru", "Ru", "Ru", "Ru"], "cartesian_positions_angstrom": [[-1.991, 5.222, -18.532], [-1.976, 1.974, -18.493], [-8.556, 5.087, -18.516], [-8.543, 2.159, -18.505], [-3.89, 3.575, -17.982], [-10.389, 0.555, -17.87], [-4.033, 0.5, -17.689], [-10.562, 3.6, -17.658], [-12.495, 1.929, -17.33], [-5.908, 5.008, -17.308], [-5.922, 2.232, -17.299], [-12.423, 5.285, -17.277], [-1.285, 0.448, -16.379], [-1.15, 3.614, -16.316], [-7.867, 3.687, -16.299], [-7.468, 0.531, -16.227], [-3.22, 4.966, -15.953], [-3.207, 2.169, -15.914], [-9.836, 5.329, -15.856], [-9.547, 1.922, -15.798], [-5.059, 0.55, -15.27], [-11.707, 3.442, -15.311], [-11.692, 0.97, -15.04], [-6.918, 2.287, -14.533], [-0.887, 2.002, -14.45], [-0.474, 5.226, -14.25], [-7.417, 5.08, -14.133], [-4.548, 4.518, -13.613], [-10.943, 1.253, -12.433], [-2.08, 1.73, -11.999], [-6.564, 1.732, -11.904], [-8.606, 6.18, -11.868], [-4.312, 0.28, -11.831], [-0.097, -0.012, -11.658], [-10.883, 2.916, -10.129], [-8.771, 4.569, -9.797], [-2.21, 3.14, -9.746], [-13.021, 4.48, -9.677], [-6.499, 3.223, -9.725], [-4.327, 4.769, -9.718], [-10.883, 1.576, -7.738], [-6.555, 1.541, -7.637], [-8.759, 6.15, -7.63], [-2.163, 1.524, -7.621], [-13.022, 6.162, -7.602], [-4.357, 0.055, -7.538], [-8.716, 4.62, -5.448], [-10.896, 3.076, -5.448], [-4.358, 4.62, -5.448], [-6.537, 3.076, -5.448], [0.0, 4.62, -5.448], [-2.179, 3.076, -5.448], [-8.716, 0.0, -3.269], [-10.896, 1.532, -3.269], [-4.358, 0.0, -3.269], [-6.537, 1.532, -3.269], [0.0, 0.0, -3.269], [-2.179, 1.532, -3.269], [-8.716, 4.62, -1.09], [-10.896, 3.076, -1.09], [-4.358, 4.62, -1.09], [-6.537, 3.076, -1.09], [0.0, 4.62, -1.09], [-2.179, 3.076, -1.09], [-8.716, 0.0, 1.09], [-10.896, 1.532, 1.09], [-4.358, 0.0, 1.09], [-6.537, 1.532, 1.09], [0.0, 0.0, 1.09], [-2.179, 1.532, 1.09], [-8.716, 4.62, 3.269], [-10.896, 3.076, 3.269], [-4.358, 4.62, 3.269], [-6.537, 3.076, 3.269], [0.0, 4.62, 3.269], [-2.179, 3.076, 3.269], [-8.716, 0.0, 5.448], [-10.896, 1.532, 5.448], [-4.358, 0.0, 5.448], [-6.537, 1.532, 5.448], [0.0, 0.0, 5.448], [-2.179, 1.532, 5.448], [-6.551, 3.202, 7.554], [-8.74, 4.721, 7.597], [-4.289, 4.564, 7.608], [-10.878, 3.124, 7.584], [-0.06, 4.482, 7.527], [-2.19, 2.874, 7.852], [-13.023, -0.007, 9.527], [-4.441, 6.155, 9.698], [-8.76, 0.216, 9.703], [-6.505, 1.701, 9.728], [-10.99, 1.7, 9.814], [-2.151, 1.335, 10.268], [-8.453, 4.439, 11.466], [-5.717, 5.192, 11.946], [-12.551, 5.22, 12.07], [-12.215, 2.166, 12.221], [-5.852, 2.214, 12.294], [-1.271, 0.876, 12.848], [-3.063, 5.341, 13.603], [-3.216, 2.196, 13.638], [-9.623, 5.309, 13.61], [-9.788, 2.234, 13.711], [-5.13, 3.759, 14.04], [-5.208, 0.614, 14.024], [-11.642, 0.594, 14.072], [-11.738, 3.758, 14.062], [-0.536, 2.193, 14.855], [-7.044, 2.206, 14.878], [-0.584, 5.387, 14.857], [-7.06, 5.297, 14.956], [-8.995, 0.693, 15.538], [-2.476, 3.754, 15.532], [-8.998, 3.746, 15.552], [-2.53, 0.7, 15.611], [-4.456, 2.266, 16.161], [-4.45, 5.246, 16.183], [-10.972, 5.319, 16.172], [-10.993, 2.19, 16.197], [-6.326, 0.7, 16.899], [-12.882, 0.686, 16.936], [-6.379, 3.742, 16.9], [-12.956, 3.773, 16.752], [-8.334, 2.17, 17.559], [-1.775, 2.226, 17.57], [-8.332, 5.358, 17.556], [-1.784, 5.303, 17.572], [-3.768, 0.688, 18.149], [-10.35, 0.689, 18.414], [-3.7, 3.763, 18.32], [-10.273, 3.773, 18.125], [-5.695, 2.195, 18.909], [-12.299, 2.356, 18.851], [-5.701, 5.331, 18.892], [-12.298, 5.18, 18.853], [-1.07, 0.693, 19.59], [-7.701, 0.691, 19.608], [-1.237, 3.765, 19.635], [-7.632, 3.763, 19.495], [-3.133, 2.1, 20.232], [-9.609, 2.338, 20.252], [-3.128, 5.425, 20.239], [-9.607, 5.194, 20.25], [-11.54, 0.684, 20.728], [-5.124, 0.683, 20.971], [-11.63, 3.762, 20.945], [-5.026, 3.777, 20.86], [-0.425, 2.153, 21.636], [-7.04, 2.306, 21.579], [-0.44, 5.37, 21.618], [-7.048, 5.216, 21.575], [-9.01, 0.698, 22.186], [-2.466, 0.686, 22.335], [-9.033, 3.778, 22.308], [-2.401, 3.748, 22.097]]}}, {"contact_face": "(110)", "contact_strains_percent": [2.8, 2.6], "area_angstrom2": 53.6, "formula": "Al14Ga40Ru20Sb26", "electron_barrier_eV": 0.65, "hole_barrier_eV": 0.2, "interface_energy_J_per_m2": 0.63, "k_mesh": [4, 4, 1], "largest_force_eV_per_angstrom": 0.02, "relaxation_settled": true, "thickest_mixed_layer_angstrom": 0.0, "contact_atoms": 48, "contact_atoms_over_3.6_angstrom_from_the_semiconductors": 40, "structure_from_the_learned_potential": {"lattice_angstrom": [[4.358, 6.152, 0.0], [-4.358, 6.152, 0.0], [-1.857, -3.097, 43.106]], "species": ["Ga", "Ga", "Ga", "Ga", "Ru", "Ru", "Ru", "Ru", "Ga", "Ga", "Ga", "Ga", "Al", "Al", "Sb", "Sb", "Ga", "Ga", "Sb", "Sb", "Sb", "Sb", "Al", "Al", "Ga", "Ga", "Sb", "Sb", "Sb", "Al", "Sb", "Al", "Ga", "Sb", "Ga", "Sb", "Sb", "Al", "Sb", "Al", "Ga", "Sb", "Ga", "Sb", "Sb", "Al", "Sb", "Al", "Ga", "Sb", "Ga", "Sb", "Sb", "Sb", "Al", "Al", "Ga", "Ga", "Sb", "Sb", "Sb", "Sb", "Al", "Al", "Ga", "Ga", "Ga", "Ga", "Ru", "Ru", "Ru", "Ru", "Ga", "Ga", "Ga", "Ga", "Ru", "Ga", "Ru", "Ga", "Ru", "Ga", "Ru", "Ga", "Ru", "Ga", "Ru", "Ga", "Ru", "Ga", "Ru", "Ga", "Ru", "Ga", "Ru", "Ga", "Ru", "Ga", "Ru", "Ga"], "cartesian_positions_angstrom": [[0.963, 5.266, -18.526], [-3.395, 5.266, -18.526], [0.89, 2.192, -18.511], [0.89, 8.344, -18.511], [-1.258, 9.884, -18.443], [-1.258, 3.732, -18.443], [-1.256, 6.81, -18.388], [3.102, 6.81, -18.388], [-0.909, 5.273, -16.53], [3.449, 5.273, -16.53], [-1.576, 8.323, -16.49], [2.782, 8.323, -16.491], [-2.096, 9.173, -14.191], [-2.096, 3.021, -14.191], [0.062, 10.765, -14.129], [0.062, 4.613, -14.129], [-0.002, 0.023, -11.98], [-0.001, 6.176, -11.98], [-2.182, 7.69, -11.982], [2.176, 7.691, -11.985], [0.008, 10.767, -9.811], [0.005, 4.616, -9.81], [-2.172, 3.076, -9.802], [-2.173, 9.232, -9.801], [0.003, 12.302, -7.626], [0.003, 6.15, -7.626], [2.183, 7.689, -7.625], [-2.176, 7.689, -7.627], [0.0, 10.772, -5.448], [2.179, 3.076, -5.448], [0.0, 4.62, -5.448], [-2.179, 3.076, -5.448], [4.358, 6.152, -3.269], [-2.179, 7.684, -3.269], [0.0, 6.152, -3.269], [2.179, 7.684, -3.269], [0.0, 10.772, -1.09], [2.179, 3.076, -1.09], [0.0, 4.62, -1.09], [-2.179, 3.076, -1.09], [4.358, 6.152, 1.09], [-2.179, 7.684, 1.09], [0.0, 6.152, 1.09], [2.179, 7.684, 1.09], [0.0, 10.772, 3.269], [2.179, 3.076, 3.269], [0.0, 4.62, 3.269], [-2.179, 3.076, 3.269], [4.358, 6.152, 5.448], [-2.179, 7.684, 5.448], [0.0, 6.152, 5.448], [2.179, 7.684, 5.448], [-0.007, 4.612, 7.63], [-0.008, 10.764, 7.631], [2.17, 9.226, 7.621], [-2.188, 9.225, 7.622], [-0.003, 6.164, 9.802], [-4.361, 6.165, 9.803], [-2.178, 7.682, 9.799], [2.18, 7.682, 9.798], [-0.069, 4.588, 11.945], [-0.069, 10.741, 11.946], [2.087, 9.154, 12.013], [2.087, 3.002, 12.014], [1.565, 8.302, 14.309], [-2.794, 8.302, 14.309], [0.904, 5.255, 14.345], [-3.454, 5.255, 14.345], [1.246, 6.791, 16.208], [-3.112, 6.791, 16.208], [1.246, 9.867, 16.26], [1.246, 3.715, 16.26], [-0.901, 2.17, 16.325], [-0.901, 8.322, 16.325], [3.384, 5.246, 16.34], [-0.975, 5.246, 16.34], [-0.935, 3.705, 18.396], [1.245, 2.166, 18.383], [-0.936, 6.785, 18.388], [1.243, 5.25, 18.389], [-0.935, 9.857, 18.396], [1.245, 8.318, 18.383], [3.422, 6.785, 18.388], [-3.116, 5.25, 18.389], [1.246, 9.86, 20.461], [-0.934, 2.169, 20.463], [-3.115, 6.784, 20.46], [-0.934, 5.244, 20.46], [1.246, 3.708, 20.461], [-0.934, 8.321, 20.463], [1.244, 6.784, 20.46], [3.424, 5.244, 20.46], [-0.93, 9.862, 22.534], [1.249, 8.326, 22.53], [3.426, 6.78, 22.525], [-3.112, 5.241, 22.534], [-0.93, 3.71, 22.534], [1.249, 2.173, 22.53], [-0.933, 6.78, 22.525], [1.247, 5.241, 22.534]]}, "structure_relaxed_in_r2scan": {"lattice_angstrom": [[4.358, 6.152, 0.0], [-4.358, 6.152, 0.0], [-1.875, -3.097, 43.11]], "species": ["Ga", "Ga", "Ga", "Ga", "Ru", "Ru", "Ru", "Ru", "Ga", "Ga", "Ga", "Ga", "Al", "Al", "Sb", "Sb", "Ga", "Ga", "Sb", "Sb", "Sb", "Sb", "Al", "Al", "Ga", "Ga", "Sb", "Sb", "Sb", "Al", "Sb", "Al", "Ga", "Sb", "Ga", "Sb", "Sb", "Al", "Sb", "Al", "Ga", "Sb", "Ga", "Sb", "Sb", "Al", "Sb", "Al", "Ga", "Sb", "Ga", "Sb", "Sb", "Sb", "Al", "Al", "Ga", "Ga", "Sb", "Sb", "Sb", "Sb", "Al", "Al", "Ga", "Ga", "Ga", "Ga", "Ru", "Ru", "Ru", "Ru", "Ga", "Ga", "Ga", "Ga", "Ru", "Ga", "Ru", "Ga", "Ru", "Ga", "Ru", "Ga", "Ru", "Ga", "Ru", "Ga", "Ru", "Ga", "Ru", "Ga", "Ru", "Ga", "Ru", "Ga", "Ru", "Ga", "Ru", "Ga"], "cartesian_positions_angstrom": [[0.977, 5.262, -18.532], [-3.381, 5.262, -18.532], [0.898, 2.198, -18.499], [0.898, 8.351, -18.499], [-1.242, 9.889, -18.438], [-1.242, 3.737, -18.438], [-1.245, 6.813, -18.397], [3.114, 6.813, -18.397], [-0.894, 5.288, -16.523], [3.465, 5.288, -16.523], [-1.576, 8.315, -16.476], [2.782, 8.315, -16.476], [-2.121, 9.157, -14.179], [-2.121, 3.005, -14.179], [0.036, 10.768, -14.123], [0.036, 4.616, -14.123], [-0.016, 0.018, -11.963], [-0.016, 6.17, -11.963], [-2.197, 7.68, -11.966], [2.161, 7.68, -11.966], [0.002, 10.772, -9.807], [0.002, 4.62, -9.807], [-2.176, 3.074, -9.798], [-2.176, 9.226, -9.798], [0.001, 12.298, -7.626], [0.001, 6.146, -7.626], [2.181, 7.683, -7.623], [-2.178, 7.684, -7.623], [0.0, 10.772, -5.448], [2.179, 3.076, -5.448], [0.0, 4.62, -5.448], [-2.179, 3.076, -5.448], [4.358, 6.152, -3.269], [-2.179, 7.684, -3.269], [0.0, 6.152, -3.269], [2.179, 7.684, -3.269], [0.0, 10.772, -1.09], [2.179, 3.076, -1.09], [0.0, 4.62, -1.09], [-2.179, 3.076, -1.09], [4.358, 6.152, 1.09], [-2.179, 7.684, 1.09], [0.0, 6.152, 1.09], [2.179, 7.684, 1.09], [0.0, 10.772, 3.269], [2.179, 3.076, 3.269], [0.0, 4.62, 3.269], [-2.179, 3.076, 3.269], [4.358, 6.152, 5.448], [-2.179, 7.684, 5.448], [0.0, 6.152, 5.448], [2.179, 7.684, 5.448], [-0.003, 4.621, 7.625], [-0.003, 10.773, 7.625], [2.175, 9.228, 7.62], [-2.183, 9.228, 7.621], [0.012, 6.165, 9.784], [-4.346, 6.165, 9.784], [-2.165, 7.674, 9.784], [2.193, 7.674, 9.784], [-0.044, 4.604, 11.939], [-0.044, 10.757, 11.939], [2.112, 9.146, 11.998], [2.112, 2.994, 11.998], [1.566, 8.297, 14.292], [-2.792, 8.297, 14.292], [0.888, 5.271, 14.339], [-3.47, 5.271, 14.339], [1.239, 6.794, 16.213], [-3.119, 6.794, 16.213], [1.234, 9.87, 16.253], [1.234, 3.718, 16.253], [-0.905, 2.178, 16.312], [-0.905, 8.33, 16.312], [3.374, 5.242, 16.346], [-0.984, 5.242, 16.346], [-0.941, 3.703, 18.394], [1.241, 2.168, 18.38], [-0.94, 6.79, 18.38], [1.237, 5.254, 18.385], [-0.941, 9.855, 18.394], [1.241, 8.32, 18.38], [3.418, 6.79, 18.38], [-3.121, 5.254, 18.385], [1.24, 9.862, 20.461], [-0.94, 2.171, 20.465], [-3.12, 6.786, 20.464], [-0.94, 5.247, 20.458], [1.24, 3.71, 20.461], [-0.94, 8.323, 20.465], [1.239, 6.786, 20.464], [3.418, 5.247, 20.458], [-0.938, 9.866, 22.544], [1.242, 8.33, 22.54], [3.42, 6.779, 22.53], [-3.119, 5.243, 22.545], [-0.938, 3.714, 22.544], [1.242, 2.177, 22.54], [-0.938, 6.779, 22.53], [1.239, 5.243, 22.545]]}}, {"contact_face": "(110)", "contact_strains_percent": [2.8, 2.6], "area_angstrom2": 80.4, "formula": "Al22Ga59Ru42Sb39", "electron_barrier_eV": 0.4, "hole_barrier_eV": 0.45, "interface_energy_J_per_m2": 0.64, "k_mesh": [4, 4, 1], "largest_force_eV_per_angstrom": 0.059, "relaxation_settled": true, "thickest_mixed_layer_angstrom": 0.5, "contact_atoms": 83, "contact_atoms_over_3.6_angstrom_from_the_semiconductors": 56, "structure_from_the_learned_potential": {"lattice_angstrom": [[4.358, 6.152, 0.0], [-8.716, 6.152, 0.0], [-1.482, 4.1, 42.684]], "species": ["Ga", "Ga", "Ru", "Ga", "Ru", "Ga", "Ru", "Ru", "Ga", "Ga", "Ru", "Ru", "Ga", "Ru", "Ga", "Ga", "Ga", "Ga", "Ru", "Ru", "Ga", "Ru", "Ru", "Ru", "Al", "Al", "Al", "Sb", "Sb", "Sb", "Ga", "Sb", "Sb", "Sb", "Ga", "Ga", "Sb", "Al", "Sb", "Al", "Sb", "Al", "Ga", "Sb", "Sb", "Ga", "Sb", "Ga", "Sb", "Al", "Sb", "Al", "Sb", "Al", "Ga", "Sb", "Ga", "Sb", "Ga", "Sb", "Sb", "Al", "Sb", "Al", "Sb", "Al", "Ga", "Sb", "Ga", "Sb", "Ga", "Sb", "Sb", "Al", "Sb", "Al", "Sb", "Al", "Ga", "Sb", "Ga", "Sb", "Ga", "Sb", "Sb", "Al", "Sb", "Al", "Al", "Sb", "Ga", "Ga", "Sb", "Sb", "Sb", "Ga", "Sb", "Sb", "Sb", "Al", "Al", "Al", "Ru", "Ru", "Ru", "Ga", "Ru", "Ru", "Ga", "Ga", "Ga", "Ga", "Ru", "Al", "Ru", "Ru", "Ga", "Ga", "Ru", "Ru", "Ga", "Ga", "Ru", "Ru", "Ga", "Ga", "Ru", "Ga", "Ru", "Ga", "Ru", "Ga", "Ru", "Ga", "Ru", "Ga", "Ru", "Ga", "Ru", "Ga", "Ru", "Ga", "Ru", "Ga", "Ru", "Ga", "Ru", "Ga", "Ru", "Ga", "Ru", "Ga", "Ru", "Ga", "Ru", "Ga", "Ru", "Ga", "Ru", "Ga", "Ru", "Ga"], "cartesian_positions_angstrom": [[0.83, 7.301, -18.358], [-0.571, 2.179, -18.345], [-2.774, 3.781, -18.357], [-2.053, 6.308, -18.28], [-1.374, 8.896, -18.328], [-6.397, 9.347, -18.269], [0.146, 4.761, -18.322], [3.048, 5.718, -18.294], [-4.955, 5.291, -18.236], [-3.515, 10.386, -18.227], [-7.11, 6.766, -18.25], [-4.243, 7.81, -18.237], [-4.232, 3.244, -16.418], [-2.062, 1.664, -16.311], [-1.314, 4.222, -16.325], [-2.77, 8.348, -16.228], [-8.604, 6.294, -16.232], [1.566, 5.28, -16.212], [-0.563, 6.861, -16.167], [0.807, 2.696, -16.162], [-5.685, 7.306, -16.113], [-5.015, 9.847, -15.994], [-3.414, 5.795, -15.971], [-6.434, 4.773, -15.927], [-0.738, 2.196, -14.352], [0.788, 7.94, -14.355], [2.016, 3.275, -14.126], [-4.642, 4.555, -13.947], [-1.614, 6.086, -13.938], [-3.676, 10.414, -13.869], [0.751, 5.151, -12.578], [-2.68, 8.135, -12.193], [2.251, 7.643, -12.05], [-6.657, 7.808, -11.918], [-4.27, 12.209, -11.9], [-4.561, 6.268, -11.855], [0.003, 4.697, -9.93], [-2.135, 3.105, -9.874], [-4.34, 4.626, -9.794], [-2.171, 9.255, -9.803], [-4.386, 10.749, -9.696], [2.105, 3.105, -9.708], [0.01, 6.161, -7.663], [-2.183, 1.575, -7.667], [-2.171, 7.688, -7.648], [-4.344, 6.147, -7.611], [-6.527, 7.67, -7.592], [-0.012, 0.043, -7.581], [-4.358, 4.62, -5.448], [-2.179, 9.228, -5.448], [-4.358, 10.772, -5.448], [2.179, 3.076, -5.448], [0.0, 4.62, -5.448], [-2.179, 3.076, -5.448], [-4.358, 6.152, -3.269], [-2.179, 7.684, -3.269], [4.358, 6.152, -3.269], [-6.537, 7.684, -3.269], [0.0, 6.152, -3.269], [2.179, 7.684, -3.269], [-4.358, 4.62, -1.09], [-2.179, 9.228, -1.09], [-4.358, 10.772, -1.09], [2.179, 3.076, -1.09], [0.0, 4.62, -1.09], [-2.179, 3.076, -1.09], [-4.358, 6.152, 1.09], [-2.179, 7.684, 1.09], [4.358, 6.152, 1.09], [-6.537, 7.684, 1.09], [0.0, 6.152, 1.09], [2.179, 7.684, 1.09], [-4.358, 4.62, 3.269], [-2.179, 9.228, 3.269], [-4.358, 10.772, 3.269], [2.179, 3.076, 3.269], [0.0, 4.62, 3.269], [-2.179, 3.076, 3.269], [-4.358, 6.152, 5.448], [-2.179, 7.684, 5.448], [4.358, 6.152, 5.448], [-6.537, 7.684, 5.448], [0.0, 6.152, 5.448], [2.179, 7.684, 5.448], [-4.386, 10.717, 7.555], [2.088, 3.106, 7.561], [-4.34, 4.605, 7.613], [-2.166, 9.228, 7.62], [-2.143, 3.068, 7.655], [-0.024, 4.689, 7.735], [-4.568, 6.238, 9.683], [-4.283, 12.206, 9.736], [-6.66, 7.785, 9.754], [2.23, 7.625, 9.858], [-2.696, 8.12, 10.011], [0.72, 5.129, 10.393], [-3.696, 10.407, 11.694], [-1.64, 6.074, 11.761], [-4.656, 4.535, 11.791], [1.993, 3.272, 11.944], [-0.758, 2.205, 12.156], [0.779, 7.898, 12.172], [-6.454, 4.78, 13.759], [-3.442, 5.8, 13.803], [-5.039, 9.851, 13.816], [-5.705, 7.312, 13.929], [0.776, 2.703, 13.975], [-0.582, 6.85, 13.985], [1.542, 5.276, 14.027], [-8.63, 6.295, 14.045], [-2.761, 8.359, 14.049], [-1.365, 4.207, 14.137], [-2.079, 1.66, 14.12], [-4.254, 3.24, 14.24], [-4.26, 7.812, 16.048], [-7.135, 6.769, 16.06], [-4.976, 5.284, 16.035], [-3.54, 10.386, 16.038], [3.02, 5.718, 16.108], [0.115, 4.76, 16.133], [-6.424, 9.346, 16.078], [-2.076, 6.307, 16.092], [-1.387, 8.898, 16.146], [-2.804, 3.774, 16.174], [0.806, 7.314, 16.16], [-0.595, 2.18, 16.157], [0.85, 2.692, 18.176], [1.558, 5.265, 18.188], [-3.543, 5.792, 18.169], [-2.834, 8.337, 18.179], [-2.071, 1.674, 18.173], [-1.329, 4.25, 18.209], [-4.978, 9.862, 18.161], [-8.607, 6.286, 18.156], [-6.443, 4.764, 18.159], [-5.707, 7.312, 18.153], [-0.64, 6.816, 18.187], [-4.261, 3.223, 18.204], [-7.171, 6.807, 20.239], [-6.434, 9.369, 20.254], [-2.796, 3.729, 20.258], [-2.083, 6.29, 20.252], [3.01, 5.777, 20.241], [-0.622, 2.191, 20.255], [-4.269, 7.83, 20.248], [-3.54, 10.392, 20.234], [-1.357, 8.86, 20.247], [-4.988, 5.266, 20.239], [0.111, 4.754, 20.26], [0.836, 7.319, 20.251], [-6.461, 4.767, 22.304], [-5.725, 7.319, 22.303], [-2.069, 1.659, 22.335], [-1.343, 4.236, 22.34], [-4.997, 9.893, 22.323], [-8.645, 6.287, 22.318], [-3.531, 5.778, 22.323], [-2.791, 8.35, 22.294], [-0.605, 6.793, 22.322], [-4.251, 3.214, 22.307], [0.82, 2.709, 22.331], [1.559, 5.264, 22.341]]}, "structure_relaxed_in_r2scan": {"lattice_angstrom": [[4.358, 6.152, 0.0], [-8.716, 6.152, 0.0], [-1.481, 4.104, 42.682]], "species": ["Ga", "Ga", "Ru", "Ga", "Ru", "Ga", "Ru", "Ru", "Ga", "Ga", "Ru", "Ru", "Ga", "Ru", "Ga", "Ga", "Ga", "Ga", "Ru", "Ru", "Ga", "Ru", "Ru", "Ru", "Al", "Al", "Al", "Sb", "Sb", "Sb", "Ga", "Sb", "Sb", "Sb", "Ga", "Ga", "Sb", "Al", "Sb", "Al", "Sb", "Al", "Ga", "Sb", "Sb", "Ga", "Sb", "Ga", "Sb", "Al", "Sb", "Al", "Sb", "Al", "Ga", "Sb", "Ga", "Sb", "Ga", "Sb", "Sb", "Al", "Sb", "Al", "Sb", "Al", "Ga", "Sb", "Ga", "Sb", "Ga", "Sb", "Sb", "Al", "Sb", "Al", "Sb", "Al", "Ga", "Sb", "Ga", "Sb", "Ga", "Sb", "Sb", "Al", "Sb", "Al", "Al", "Sb", "Ga", "Ga", "Sb", "Sb", "Sb", "Ga", "Sb", "Sb", "Sb", "Al", "Al", "Al", "Ru", "Ru", "Ru", "Ga", "Ru", "Ru", "Ga", "Ga", "Ga", "Ga", "Ru", "Al", "Ru", "Ru", "Ga", "Ga", "Ru", "Ru", "Ga", "Ga", "Ru", "Ru", "Ga", "Ga", "Ru", "Ga", "Ru", "Ga", "Ru", "Ga", "Ru", "Ga", "Ru", "Ga", "Ru", "Ga", "Ru", "Ga", "Ru", "Ga", "Ru", "Ga", "Ru", "Ga", "Ru", "Ga", "Ru", "Ga", "Ru", "Ga", "Ru", "Ga", "Ru", "Ga", "Ru", "Ga", "Ru", "Ga", "Ru", "Ga"], "cartesian_positions_angstrom": [[0.817, 7.289, -18.353], [-0.57, 2.169, -18.333], [-2.785, 3.817, -18.352], [-2.059, 6.312, -18.257], [-1.386, 8.895, -18.336], [-6.394, 9.329, -18.248], [0.152, 4.758, -18.311], [3.056, 5.676, -18.285], [-4.958, 5.291, -18.217], [-3.512, 10.38, -18.209], [-7.096, 6.751, -18.244], [-4.239, 7.805, -18.248], [-4.242, 3.244, -16.428], [-2.085, 1.662, -16.33], [-1.314, 4.214, -16.316], [-2.764, 8.349, -16.226], [-8.62, 6.298, -16.226], [1.568, 5.274, -16.204], [-0.578, 6.864, -16.179], [0.8, 2.69, -16.171], [-5.685, 7.295, -16.106], [-5.011, 9.818, -16.001], [-3.428, 5.801, -15.972], [-6.466, 4.776, -15.926], [-0.757, 2.204, -14.384], [0.777, 7.918, -14.362], [2.011, 3.295, -14.134], [-4.644, 4.512, -13.953], [-1.608, 6.058, -13.946], [-3.684, 10.398, -13.855], [0.792, 5.154, -12.58], [-2.651, 8.141, -12.21], [2.264, 7.653, -12.064], [-6.666, 7.807, -11.94], [-4.267, 12.191, -11.893], [-4.562, 6.279, -11.893], [0.016, 4.716, -9.928], [-2.124, 3.119, -9.864], [-4.335, 4.642, -9.802], [-2.163, 9.257, -9.793], [-4.383, 10.743, -9.69], [2.106, 3.088, -9.709], [0.02, 6.153, -7.662], [-2.177, 1.572, -7.662], [-2.163, 7.679, -7.642], [-4.339, 6.141, -7.614], [-6.525, 7.66, -7.588], [-0.011, 0.031, -7.583], [-4.358, 4.62, -5.448], [-2.179, 9.228, -5.448], [-4.358, 10.772, -5.448], [2.179, 3.076, -5.448], [0.0, 4.62, -5.448], [-2.179, 3.076, -5.448], [-4.358, 6.152, -3.269], [-2.179, 7.684, -3.269], [4.358, 6.152, -3.269], [-6.537, 7.684, -3.269], [0.0, 6.152, -3.269], [2.179, 7.684, -3.269], [-4.358, 4.62, -1.09], [-2.179, 9.228, -1.09], [-4.358, 10.772, -1.09], [2.179, 3.076, -1.09], [0.0, 4.62, -1.09], [-2.179, 3.076, -1.09], [-4.358, 6.152, 1.09], [-2.179, 7.684, 1.09], [4.358, 6.152, 1.09], [-6.537, 7.684, 1.09], [0.0, 6.152, 1.09], [2.179, 7.684, 1.09], [-4.358, 4.62, 3.269], [-2.179, 9.228, 3.269], [-4.358, 10.772, 3.269], [2.179, 3.076, 3.269], [0.0, 4.62, 3.269], [-2.179, 3.076, 3.269], [-4.358, 6.152, 5.448], [-2.179, 7.684, 5.448], [4.358, 6.152, 5.448], [-6.537, 7.684, 5.448], [0.0, 6.152, 5.448], [2.179, 7.684, 5.448], [-4.389, 10.725, 7.544], [2.087, 3.098, 7.563], [-4.34, 4.624, 7.617], [-2.167, 9.24, 7.615], [-2.134, 3.09, 7.649], [-0.012, 4.716, 7.731], [-4.571, 6.253, 9.715], [-4.289, 12.198, 9.726], [-6.672, 7.793, 9.774], [2.236, 7.65, 9.871], [-2.668, 8.13, 10.032], [0.755, 5.14, 10.387], [-3.698, 10.4, 11.675], [-1.63, 6.052, 11.772], [-4.655, 4.505, 11.802], [1.989, 3.3, 11.948], [-0.774, 2.222, 12.182], [0.769, 7.889, 12.185], [-6.482, 4.784, 13.755], [-3.454, 5.826, 13.805], [-5.033, 9.836, 13.812], [-5.708, 7.308, 13.918], [0.774, 2.688, 13.981], [-0.596, 6.848, 14.002], [1.54, 5.266, 14.019], [-8.65, 6.294, 14.039], [-2.752, 8.369, 14.043], [-1.372, 4.193, 14.121], [-2.093, 1.649, 14.133], [-4.26, 3.241, 14.254], [-4.258, 7.81, 16.05], [-7.123, 6.756, 16.051], [-4.98, 5.285, 16.018], [-3.544, 10.383, 16.016], [3.02, 5.687, 16.105], [0.111, 4.761, 16.116], [-6.426, 9.334, 16.05], [-2.09, 6.312, 16.078], [-1.397, 8.903, 16.154], [-2.808, 3.802, 16.165], [0.798, 7.315, 16.155], [-0.589, 2.173, 16.142], [0.866, 2.69, 18.164], [1.548, 5.267, 18.178], [-3.546, 5.789, 18.17], [-2.843, 8.335, 18.187], [-2.07, 1.676, 18.145], [-1.324, 4.246, 18.204], [-4.978, 9.861, 18.154], [-8.604, 6.287, 18.147], [-6.447, 4.762, 18.153], [-5.702, 7.308, 18.156], [-0.654, 6.805, 18.175], [-4.26, 3.22, 18.204], [-7.177, 6.806, 20.238], [-6.43, 9.37, 20.25], [-2.79, 3.729, 20.257], [-2.085, 6.285, 20.265], [3.004, 5.788, 20.231], [-0.62, 2.198, 20.244], [-4.275, 7.822, 20.257], [-3.543, 10.386, 20.225], [-1.36, 8.851, 20.245], [-4.991, 5.258, 20.247], [0.12, 4.758, 20.26], [0.833, 7.326, 20.24], [-6.478, 4.76, 22.309], [-5.729, 7.316, 22.304], [-2.064, 1.657, 22.33], [-1.34, 4.239, 22.343], [-4.992, 9.898, 22.324], [-8.652, 6.288, 22.305], [-3.541, 5.782, 22.35], [-2.783, 8.343, 22.299], [-0.593, 6.795, 22.331], [-4.25, 3.217, 22.305], [0.825, 2.703, 22.334], [1.562, 5.26, 22.333]]}}], "notes_on_the_results": {"notes": ["the search could add or remove atoms at the chemical potentials given, as if from a reservoir, and the interface energy includes what that gained; had the two crystals been their only source, with pure elements left over or the alloy's proportions shifted, the same cells would give 0.68 J/m², or less if those elements reacted in turn"]}, "run_times": ["structure search with the learned potential PET-MAD, 4 runs (98 to 162 atoms): 406 to 780 s each on 16 vCPUs (AMD EPYC, Intel Xeon).", "r²SCAN relaxation in our DFT code, 4 runs (98 to 162 atoms): 69 to 768 s each on 16 vCPUs (AMD EPYC).", "r²SCAN single point in our DFT code (98 atoms): 751 s on 16 vCPUs (AMD EPYC).", "r²SCAN single point in our DFT code, 2 runs (100 to 156 atoms): 118 to 336 s each on 16 vCPUs (AMD EPYC, Intel Xeon).", "r²SCAN single point in our DFT code (162 atoms): 206 s on 60 vCPUs (AMD EPYC)."]}